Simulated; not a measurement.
{"formula": "AgOsOCl4", "space_group": "P-1", "property": "Mössbauer parameters", "of": {"nucleus": "189Os"}, "method": {"name": "r²SCAN+rVV10", "program": "dft", "known_error": "These runs use the DFT code's usual PAW data, as the ground state did."}, "notes": ["The parameters are for atoms at rest. Velocities are for the γ ray of 36.2 keV. The coupling is eQVzz, for the ground level's tabulated quadrupole moment Q of +860 mb (Stone, IAEA, INDC(NDS)-0833, 2021). A site's number counts its element's sites in the structure's order.", "The hyperfine field rests on the calculated magnetic order, leaves out its orbital and dipolar parts, which can be as large, and isn't given as a value. It has hardly been tested at this nucleus, and may be several times off.", "The isomer shift is against a source of ¹⁸⁹Ir, from the density at the nucleus by a straight line that is fitted to the measured shifts of 5 sites. So few sites, none of them in an alloy, make the known error itself unsure, and three of them are complex ions, which we calculated in salts of our own choice. We haven't compared this nucleus's calculated couplings with measured ones.", "Spin–orbit coupling is left out, which can move the gradients at and beside Os. In our tests it moved some heavy elements' by next to nothing, and Bi's in Bi₂Se₃ by over half.", "The gradients are those of the magnetic state, whose order, uneven filling of the orbitals or slight distortion can give a site a gradient or an asymmetry that the structure's symmetry forbids.", "The remaining notes are on the crystal's structure and ground state.", "Without a U, r²SCAN+rVV10 can turn an insulating oxide or halide with moments into a metal.", "r²SCAN+rVV10 can give a metal moments that are too large, or that the real one lacks, and can choose the wrong order."], "caution": "The crystal's structure or ground state is in some doubt; see the notes after the results.", "values": {"sites": {"Os1": {"isomer_shift_mm_per_s": 0.29, "quadrupole_coupling_mm_per_s": -11.73, "Vzz_1e21_V_per_m2": -16.5, "asymmetry": 0.15, "Vzz_axis": "towards a neighbouring O", "contact_hyperfine_field_T": null}, "Os2": {"isomer_shift_mm_per_s": 0.25, "quadrupole_coupling_mm_per_s": -13.07, "Vzz_1e21_V_per_m2": -18.4, "asymmetry": 0.46, "Vzz_axis": "towards a neighbouring O", "contact_hyperfine_field_T": null}}, "mean_isomer_shift_mm_per_s": 0.27}, "structure": {"cell": {"a": 6.696, "b": 7.177, "c": 7.275, "alpha": 70.16, "beta": 82.73, "gamma": 68.55}, "sites": [["Ag", "2i", 0.4358, 0.1853, 0.1957], ["Os", "1a", 0, 0, 0], ["Os", "1b", 0, 0, 0.5], ["O", "2i", 0.0015, 0.9959, 0.2504], ["Cl", "2i", 0.0757, 0.3125, 0.3771], ["Cl", "2i", 0.2467, 0.1814, 0.9061], ["Cl", "2i", 0.2921, 0.6796, 0.0664], ["Cl", "2i", 0.3723, 0.8064, 0.5192]], "relaxed_in": "r²SCAN+rVV10", "starting_structure": "a guess, made by putting other elements into another crystal's structure, and relaxing or resizing it with learned potentials"}, "ground_state": {"method": "r²SCAN+rVV10", "program": "dft", "energy_above_hull_meV_per_atom": 0, "magnetic_order": "ferromagnetic", "kind_of_order_is_decided_in_this_method": false}, "notes_on_the_results": {"notes": ["At Os1 the calculation gives a contact hyperfine field of −5.0 T, counted as positive along the crystal's net spin moment.", "At Os2 the calculation gives a contact hyperfine field of −11.9 T, counted as positive along the crystal's net spin moment.", "By Löwdin's projections in the DFT code, Os1's d orbitals hold 6.17 electrons, and dxy + dx²−y² − (dxz + dyz)/2 − dz² is +0.73, with z along the axis of Vzz; Os2's d orbitals hold 6.16 electrons, and dxy + dx²−y² − (dxz + dyz)/2 − dz² is +0.62, with z along the axis of Vzz. These counts move charge from anions to cations, so they compare only between sites with like neighbours, and to about 0.03 electron. A positive imbalance makes Vzz more positive, but uneven p orbitals, which aren't counted, often outweigh it.", "The remaining notes are on the crystal's structure and ground state.", "The crystal's relaxation began in space group Cm with 7 atoms in the primitive cell, and didn't keep that symmetry.", "The magnetic order is undecided, since the runs disagree on how the lowest states rank."]}, "run_times": {"this_property": ["r²SCAN+rVV10 single point with electric field gradients (14 atoms, 640 k-points, spin-polarised): 3.4 min on 16 vCPUs (Intel Xeon).", "r²SCAN+rVV10 single point with electric field gradients on a coarser k-mesh as a check (14 atoms, 336 k-points, spin-polarised): 2.4 min on 16 vCPUs (Intel Xeon).", "r²SCAN+rVV10 single point (14 atoms, 384 k-points, spin-polarised): 4.8 min on 16 vCPUs (Intel Xeon).", "Together these used 2.8 vCPU-hours."]}}